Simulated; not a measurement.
{"formula": "Ba5SrGa4", "space_group": "C2/m", "property": "magnetic moments under pressure", "method": {"name": "r²SCAN, from cells of slightly less and more volume with the shape and atoms relaxed, at 0 K", "program": "dft", "known_error": "In our tests of r²SCAN on three strongly magnetic metals, the net moment's fall with pressure was within 12% of the measured one in two of them, but three times too small in YFe₂, and in 29 crystals whose d ln m/d ln V was 1 or more, another meta-GGA found no magnetic order in half, and typically differed by a factor of two in the rest."}, "caution": "The crystal's structure or ground state is in some doubt; see the notes after the results.", "structure": {"cell": {"a": 22.797, "b": 4.435, "c": 8.93, "beta": 106.81}, "sites": [["Ba", "2a", 0, 0, 0], ["Ba", "4i", 0.314, 0, 0.9011], ["Ba", "4i", 0.34, 0, 0.4459], ["Sr", "2c", 0, 0, 0.5], ["Ga", "4i", 0.125, 0, 0.8113], ["Ga", "4i", 0.4388, 0, 0.2202]], "relaxed_in": "r²SCAN", "starting_structure": "a calculated one from the Alexandria database"}, "values": {"log_moment_slope_with_log_volume": null, "hydrostatic_bulk_modulus_GPa": null}, "ground_state": {"method": "r²SCAN", "program": "dft", "energy_above_hull_meV_per_atom": 67, "magnetic_order": "ferromagnetic", "kind_of_order_is_decided_in_this_method": false}, "notes_on_the_results": {"notes": ["Under pressure the stress doesn't follow the strain smoothly, as happens near a transition, so the numbers that follow may be far off, and don't count as results. With 2% less and more volume (steps of 0.02 in ln V), and the shape and atoms relaxed, in the same magnetic order, the pressure changes by +0.18 and −0.09 GPa, which is a bulk modulus of 6.6 GPa. Each 1% of volume changes a by 0.87%, b by −0.05% and c by 0.02%, and the angles too. The integral of the spin density's size, which is 0.23 μB per atom, changes by −0.42% when squeezed and by +2.21% when stretched. Those make no single slope, as where the spin state changes. The squeezed side alone gives a d ln m/d ln V of 0.21 and the stretched side 1.11, and neither counts as a result.", "The remaining notes are on the crystal's structure and ground state.", "The magnetic order is undecided, since a rougher run with opposed spins, which are slight within the atomic spheres, ended near or below parallel spins and wasn't followed up. DFT often gives a metal weak moments that the real one lacks, so this one's may not be real."]}, "run_times": {"this_property": ["r²SCAN relaxation in a fixed cell, 7 runs (10 atoms, 225 k-points, spin-polarised): from 50 s (3 steps) to 2.9 min (4 steps) on 16 vCPUs, summing to 12 min."]}}